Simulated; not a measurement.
{"formula": "NaNb3O8", "space_group": "Pmmn", "property": "phonon spectrum", "method": {"name": "harmonic phonons by finite displacements in r²SCAN", "program": "The DFT code for the forces and phonopy 4.13 for the interpolation, with our own scripts for the force constants and sums", "known_error": "In our tests of r²SCAN on insulators without moments, the highest optical frequency at Γ, without any longitudinal shift, was typically 1.3% from the measured one (91 crystals) and the entropy at 298 K 1.2% (62), with nine in ten within about 6 and 4%, but one soft polar mode was 30% too low."}, "notes": ["The force constants are from frozen waves at 8 distinct wavevectors, on a superlattice that is at least 7 Å across.", "The LO–TO splitting is from Born charges and ε∞ found by perturbation theory with r²SCAN.", "The optical frequencies at Γ are without the shift of the longitudinal modes.", "The sums over the modes are given whether or not the crystal survives to each temperature, and leave out anharmonicity and thermal expansion.", "An instability between the calculated wavevectors could be missed, as could a weak one to a uniform strain.", "The Debye temperature is that of a Debye spectrum with the same mean frequency, and can lie far from the usual one, which rests on the sound waves.", "The dispersion's lines are in the reciprocal axes of the conventional cell, and run from Γ up to the wave that doubles the primitive cell. A point with * is interpolated, which is least sure for the lowest branches, and can make a real mode imaginary. At ζ = 0 the longitudinal modes have their shift for that direction. On a superlattice under 10 Å across, a low mode with * can be off by half or more, as one was in our test of HfVGe. Here the interpolation may well make the lowest modes too soft.", "Wavevectors q are in the reciprocal axes of the conventional cell.", "The remaining notes are on the crystal's structure and ground state.", "A real form can lie above another if it is made at high pressure or temperature. DFT can also misrank two forms, as r²SCAN puts rutile above anatase, and hcp Co above bcc.", "In a wide-gap oxide of Ti, V, Nb, Ta, Mo or W, the gap in r²SCAN is typically 0 to 15% below the measured edge of absorption, by our tests."], "caution": "Some of these results are doubtful; see the notes after them.", "structure": {"origin_choice": 2, "cell": {"a": 3.78, "b": 8.802, "c": 10.251}, "sites": [["Na", "2a", 0.25, 0.25, 0.0693], ["Nb", "2b", 0.25, 0.75, 0.4813], ["Nb", "4e", 0.25, 0.0564, 0.7501], ["O", "2a", 0.25, 0.25, 0.577], ["O", "2a", 0.25, 0.25, 0.8441], ["O", "4e", 0.25, 0.578, 0.8758], ["O", "4e", 0.25, 0.5895, 0.3038], ["O", "4e", 0.25, 0.5924, 0.5943]], "relaxed_in": "r²SCAN", "starting_structure": "a calculated one from the Materials Project"}, "values": {"has_imaginary_modes": null, "highest_frequency_cm-1": 1003, "optical_frequencies_at_gamma_cm-1": [63, 71, 76, 92, 93, 94, 103, 116, 127, 130, 140, 144, 148, 155, 158, 162, 190, 191, 209, 209, 211, 213, 217, 219, 231, 241, 244, 246, 247, 248, 251, 254, 259, 264, 281, 281, 289, 289, 297, 302, 318, 322, 328, 349, 375, 422, 423, 453, 456, 481, 488, 509, 515, 559, 567, 567, 569, 596, 616, 643, 647, 797, 848, 891, 895, 898, 916, 951, 992], "highest_longitudinal_frequency_at_gamma_cm-1": 1003, "frequencies_at_zone_boundary_cm-1": {"q = (0, 0, 1/2)": [15, 21, 45, 59, 66, 85, 92, 96, 103, 105, 113, 120, 131, 131, 139, 145, 148, 160, 172, 180, 208, 210, 212, 216, 218, 221, 222, 231, 238, 242, 246, 249, 251, 254, 255, 259, 262, 280, 284, 289, 289, 297, 304, 317, 324, 325, 348, 382, 422, 423, 456, 463, 480, 509, 515, 527, 558, 567, 569, 581, 606, 608, 643, 647, 817, 819, 892, 905, 914, 951, 965, 1003], "q = (0, 1/2, 1/2)": [52, 52, 54, 54, 78, 78, 93, 93, 117, 117, 123, 123, 124, 124, 142, 142, 145, 145, 178, 178, 194, 194, 202, 202, 224, 224, 236, 236, 239, 239, 244, 244, 259, 259, 271, 271, 283, 283, 283, 283, 293, 293, 317, 317, 329, 329, 376, 376, 418, 418, 462, 462, 483, 483, 512, 512, 553, 553, 568, 568, 645, 645, 699, 699, 803, 803, 903, 903, 936, 936, 980, 980], "q = (0, 1/2, 0)": [53, 53, 54, 54, 78, 78, 97, 97, 113, 113, 123, 123, 126, 126, 141, 141, 142, 142, 185, 185, 195, 195, 200, 200, 224, 224, 236, 236, 238, 238, 252, 252, 257, 257, 272, 272, 277, 277, 283, 283, 293, 293, 317, 317, 334, 334, 371, 371, 420, 420, 462, 462, 484, 484, 512, 512, 554, 554, 568, 568, 645, 645, 696, 696, 829, 829, 896, 896, 933, 933, 984, 984], "q = (1/2, 0, 1/2)": [81, 81, 106, 106, 119, 119, 124, 124, 142, 142, 152, 152, 158, 158, 163, 163, 177, 177, 182, 182, 184, 184, 209, 209, 234, 234, 239, 239, 243, 243, 262, 262, 276, 276, 316, 316, 330, 330, 343, 343, 346, 346, 356, 356, 373, 373, 400, 400, 407, 407, 409, 409, 427, 427, 520, 520, 543, 543, 654, 654, 655, 655, 786, 786, 823, 823, 901, 901, 907, 907, 939, 939], "q = (1/2, 0, 0)": [82, 82, 113, 113, 120, 120, 122, 122, 142, 142, 152, 152, 152, 152, 159, 159, 179, 179, 181, 181, 184, 184, 208, 208, 236, 236, 242, 242, 244, 244, 262, 262, 275, 275, 317, 317, 330, 330, 341, 341, 347, 347, 356, 356, 373, 373, 400, 400, 408, 408, 409, 409, 427, 427, 520, 520, 543, 543, 654, 654, 655, 655, 786, 786, 823, 823, 900, 900, 907, 907, 939, 939], "q = (1/2, 1/2, 1/2)": [102, 102, 106, 106, 120, 120, 124, 124, 134, 134, 151, 151, 166, 166, 167, 167, 175, 175, 176, 176, 186, 186, 205, 205, 235, 235, 239, 239, 242, 242, 266, 266, 277, 277, 316, 316, 322, 322, 342, 342, 347, 347, 367, 367, 368, 368, 398, 398, 408, 408, 418, 418, 420, 420, 521, 521, 541, 541, 654, 654, 657, 657, 801, 801, 811, 811, 898, 898, 917, 917, 934, 934], "q = (1/2, 1/2, 0)": [103, 103, 110, 110, 121, 121, 123, 123, 136, 136, 148, 148, 164, 164, 168, 168, 174, 174, 179, 179, 184, 184, 202, 202, 234, 234, 241, 241, 244, 244, 265, 265, 276, 276, 316, 316, 322, 322, 341, 341, 348, 348, 368, 368, 368, 368, 398, 398, 407, 407, 418, 418, 420, 420, 521, 521, 541, 541, 654, 654, 657, 657, 802, 802, 811, 811, 897, 897, 917, 917, 934, 934]}, "dispersion_cm-1": {"(ζ, 0, 0)": {"ζ = 0": [0, 0, 0, 63, 71, 77, 92, 93, 94, 108, 116, 127, 130, 140, 146, 148, 155, 158, 162, 190, 191, 209, 209, 213, 214, 217, 219, 231, 241, 246, 247, 248, 251, 254, 259, 264, 281, 281, 286, 289, 297, 302, 315, 318, 322, 328, 349, 375, 422, 423, 453, 456, 481, 488, 509, 559, 567, 567, 569, 596, 616, 642, 647, 797, 824, 848, 891, 895, 898, 916, 951, 992], "ζ = 1/4*": [53, 59, 74, 82, 107, 108, 122, 125, 126, 131, 133, 152, 158, 162, 162, 168, 171, 175, 186, 192, 195, 206, 206, 213, 227, 232, 233, 236, 251, 252, 254, 254, 263, 266, 274, 291, 298, 300, 302, 308, 312, 327, 344, 347, 355, 359, 374, 394, 400, 401, 417, 419, 428, 451, 543, 545, 547, 549, 607, 633, 639, 661, 722, 806, 818, 838, 891, 900, 901, 912, 938, 976], "ζ = 1/2": [82, 82, 113, 113, 120, 120, 122, 122, 142, 142, 152, 152, 152, 152, 159, 159, 179, 179, 181, 181, 184, 184, 208, 208, 236, 236, 242, 242, 244, 244, 262, 262, 275, 275, 317, 317, 330, 330, 341, 341, 347, 347, 356, 356, 373, 373, 400, 400, 408, 408, 409, 409, 427, 427, 520, 520, 543, 543, 654, 654, 655, 655, 786, 786, 823, 823, 900, 900, 907, 907, 939, 939]}, "(0, ζ, 0)": {"ζ = 0": [0, 0, 0, 63, 71, 77, 92, 93, 94, 103, 116, 130, 134, 140, 144, 148, 155, 158, 164, 190, 191, 209, 209, 211, 213, 217, 231, 241, 244, 246, 246, 247, 251, 254, 259, 264, 272, 281, 281, 289, 293, 297, 318, 322, 328, 349, 354, 375, 423, 424, 453, 456, 481, 488, 509, 515, 559, 567, 567, 569, 616, 643, 647, 754, 815, 848, 891, 895, 916, 951, 974, 992], "ζ = 1/4*": [25, 29, 50, 63, 79, 85, 85, 87, 98, 114, 120, 123, 131, 136, 142, 145, 147, 154, 173, 188, 192, 197, 202, 212, 219, 223, 229, 238, 238, 243, 249, 252, 257, 259, 262, 265, 274, 279, 285, 286, 293, 293, 315, 324, 328, 340, 364, 374, 421, 423, 458, 460, 481, 488, 510, 514, 557, 558, 567, 568, 643, 644, 647, 739, 818, 841, 892, 898, 920, 946, 978, 989], "ζ = 1/2": [53, 53, 54, 54, 78, 78, 97, 97, 113, 113, 123, 123, 126, 126, 141, 141, 142, 142, 185, 185, 195, 195, 200, 200, 224, 224, 236, 236, 238, 238, 252, 252, 257, 257, 272, 272, 277, 277, 283, 283, 293, 293, 317, 317, 334, 334, 371, 371, 420, 420, 462, 462, 484, 484, 512, 512, 554, 554, 568, 568, 645, 645, 696, 696, 829, 829, 896, 896, 933, 933, 984, 984]}, "(0, 0, ζ)": {"ζ = 0": [0, 0, 0, 63, 71, 77, 92, 93, 94, 103, 116, 127, 130, 140, 144, 148, 155, 158, 162, 191, 209, 209, 210, 211, 215, 217, 219, 241, 242, 244, 246, 247, 248, 251, 254, 259, 264, 281, 281, 289, 289, 297, 302, 318, 323, 328, 349, 378, 422, 423, 456, 464, 481, 509, 515, 528, 559, 567, 569, 581, 596, 616, 643, 647, 797, 848, 891, 898, 916, 951, 965, 1003], "ζ = 1/4*": [11, 14, 31, 61, 68, 81, 92, 95, 97, 104, 115, 122, 133, 137, 144, 145, 148, 157, 169, 185, 208, 209, 212, 215, 216, 219, 220, 234, 241, 241, 245, 250, 251, 254, 255, 256, 263, 280, 283, 289, 289, 297, 303, 317, 323, 326, 348, 380, 422, 423, 456, 463, 481, 509, 515, 527, 558, 567, 569, 581, 600, 613, 643, 647, 802, 838, 891, 902, 915, 951, 965, 1003], "ζ = 1/2": [15, 21, 45, 59, 66, 85, 92, 96, 103, 105, 113, 120, 131, 131, 139, 145, 148, 160, 172, 180, 208, 210, 212, 216, 218, 221, 222, 231, 238, 242, 246, 249, 251, 254, 255, 259, 262, 280, 284, 289, 289, 297, 304, 317, 324, 325, 348, 382, 422, 423, 456, 463, 480, 509, 515, 527, 558, 567, 569, 581, 606, 608, 643, 647, 817, 819, 892, 905, 914, 951, 965, 1003]}}, "density_of_states": {"bin_width_cm-1": 100, "percent_of_modes": [6, 24, 23, 15, 8, 7, 5, 2, 5, 6, 0]}, "mean_frequency_cm-1": 366, "mean_frequency_by_element_cm-1": {"Na": 151, "Nb": 262, "O": 433}, "debye_temperature_of_the_mean_frequency_K": 703, "widest_gap_cm-1": 39, "branch_groups": [{"branches": 66, "range_cm-1": [0, 848], "kinetic_energy_percent": {"O": 64, "Nb": 26}}, {"branches": 6, "range_cm-1": [887, 1003], "kinetic_energy_percent": {"O": 91}}], "zero_point_energy_meV_per_atom": 68.2, "vibrational_free_energy_meV_per_atom": {"50 K": 68, "100 K": 66, "200 K": 57, "298 K": 39, "600 K": -49, "1000 K": -222}, "vibrational_entropy_J_per_K_mol_atoms": {"50 K": 1.3, "100 K": 5.1, "200 K": 13.4, "298 K": 20.3, "600 K": 35.1, "1000 K": 47.2}, "isochoric_heat_capacity_J_per_K_mol_atoms": {"50 K": 3.0, "100 K": 8.5, "200 K": 15.4, "298 K": 18.9, "600 K": 22.9, "1000 K": 24.1}, "isochoric_specific_heat_at_298_K_J_per_g_K": 0.528, "mean_on_site_force_constant_N_per_m": {"Na": 34, "Nb": 583, "O": 237}, "rms_displacement_along_one_axis_at_298_K_Å": null, "rms_displacement_along_one_axis_at_0_K_Å": null, "rms_displacement_by_axis_at_298_K_Å": null}, "ground_state": {"method": "r²SCAN", "program": "dft", "energy_above_hull_meV_per_atom": 23, "magnetic_order": "none"}, "notes_on_the_results": {"notes": ["No mode is imaginary at the wavevectors that were calculated. Between them the interpolation dips to 23i cm⁻¹ in a few modes, which is probably its own error. Calculated directly at q = (1/8, 0, 0), where it gave 23i, the lowest mode is 28 cm⁻¹.", "The zone's boundary is listed only where a wave doubles the cell. The softest mode there has 64% of its kinetic energy on Nb and 31% on O, and moves the atoms mostly along b.", "The displacements are unsettled and may be far off, and the sums at 50 to 200 K are less sure than the rest, since they rest on the longest waves, which the interpolation makes too soft.", "A mode at Γ or on the zone's boundary is too soft, beside the calculation's noise, to be sure of its frequency or that it's real.", "The remaining notes are on the crystal's structure and ground state.", "The crystal lies 23 meV per atom above another structure of this formula, one built by analogy with a form of LiNb₃O₈, in space group P2_1/c."]}, "run_times": {"this_property": ["r²SCAN single point, 2 runs (24 atoms): 22 s (72 k-points) and 24 s (48 k-points) on 4 vCPUs (AMD EPYC).", "r²SCAN single point, 115 runs: from 8 s (24 atoms, 48 k-points) to 2.9 min (192 atoms, 9 k-points) on 16 vCPUs (AMD EPYC), summing to 58 min.", "r²SCAN DFPT permittivity and Born charges with their ground state (24 atoms, 36 k-points, further k-points of its own for the field's response): 55 s on 4 vCPUs (Intel Xeon 6975P-C).", "phonopy, phonon spectrum and thermal properties from given force constants (24 atoms): 5 s on 4 vCPUs (AMD EPYC).", "phonopy, phonon density of states from given force constants (24 atoms): 3 s on 4 vCPUs (AMD EPYC).", "phonopy, phonon dispersion from given force constants (24 atoms): 2 s on 4 vCPUs (AMD EPYC).", "Together these used 16 vCPU-hours."]}}